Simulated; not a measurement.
{"formula": "AgF", "space_group": "Pm-3m", "property": "relaxed structure and formation energy", "method": {"name": "r²SCAN", "program": "dft", "known_error": "On oxides and halides in our tests, it missed measured formation enthalpies by 0.07 eV per atom and volumes by 1% on average."}, "notes": ["A learned potential took the relaxation's first steps, and DFT finished it. No distortion of lower symmetry was looked for, except any that an order of spins or orbitals brings, so the crystal may be unstable against one.", "The hull is built from a list of measured and predicted phases of these elements, in the same method. Most of those were relaxed by a learned potential and then loosely by DFT, which in a few left the potential's cell as it was.", "In our tests the cohesive energies of 22 transition metals missed by 0.4 eV per atom on average, and a compound carries its elements' errors in proportion.", "The formation energy is relative to fcc Ag and F₂ molecules.", "r²SCAN puts Cu's and Ag's filled d levels too high, so such a compound's gap is typically 1 to 2 eV too narrow, and can close."], "caution": "Some of these results are doubtful; see the notes after them.", "structure": {"cell": {"a": 2.976}, "sites": [["Ag", "1a", 0, 0, 0], ["F", "1b", 0.5, 0.5, 0.5]], "relaxed_in": "r²SCAN", "before_relaxation": {"source": "a calculated one from the Materials Cloud three-dimensional crystals database, as copied in the data set Massive Atomic Diversity", "space_group": "Pm-3m", "cell": {"a": 2.952}, "sites": [["Ag", "1a", 0, 0, 0], ["F", "1b", 0.5, 0.5, 0.5]]}}, "values": {"formation_energy_eV_per_atom": -1.145, "energy_above_hull_meV_per_atom": 0, "cohesive_energy_eV_per_atom": 3.02, "band_gap_eV": 0.0, "states_at_fermi_level_per_eV_per_atom": 0.018, "unenhanced_sommerfeld_coefficient_mJ_per_K2_per_mol_of_atoms": 0.04, "density_g_per_cm3": 7.99, "volume_Å3_per_atom": 13.18, "magnetic_order": "none", "dimensions_of_bonding": 3, "is_polar": false, "nearest_neighbours_Å": {"Ag–F": 2.58}, "neighbours": {"Ag": "8 F at 2.58 Å and 6 Ag at 2.98 Å [AgF₈ cube]", "F": "8 Ag at 2.58 Å"}, "lowest_mixture_of_other_formulas": [{"formula": "Ag3F4", "space_group": "I-42d", "share_of_atoms": 0.5, "formation_energy_eV_per_atom": -1.241, "structure_is_by_analogy": true}, {"formula": "Ag4F3", "space_group": "Cm", "share_of_atoms": 0.5, "formation_energy_eV_per_atom": -1.027, "structure_is_from": "our own calculations"}], "energy_above_that_mixture_meV_per_atom": -11}, "measured": ["Measured on AgF (rocksalt, Fm-3m): band gap 2.8 eV (indirect).", "Measured on AgF (Fm-3m): band gap 2.8 eV (4.8 K).", "Measured on AgF (Fm-3m): cohesive energy 571 kJ/mol (heats of formation).", "Measured on AgF (Fm-3m): cohesive energy 571 kJ/mol, or 2.96 eV per atom (heats of formation).", "Measured on AgF (rock salt (B1), Fm-3m): density 7.076 g/cm³.", "Measured on AgF (Fm-3m): formation enthalpy -204.6 kJ/mol (298 K).", "Measured on AgF (Fm-3m): formation enthalpy -202.9 kJ/mol (298 K).", "Measured on AgF (Fm-3m): formation enthalpy -205 kJ/mol, or -1.06 eV per atom (at 298 K, from a thermochemical table).", "Measured on AgF (Fm-3m): volume 14.89 Å³/atom (diffraction)."], "notes_on_the_results": {"notes": ["The states at the Fermi level are averaged over about 0.1 eV. The mesh of k-points doesn't resolve so few, so they and the Sommerfeld coefficient are only rough.", "In a separate calculation of its elastic constants at 0 K, a strain lowered the structure's energy, so it came out mechanically unstable. These values are for it undistorted.", "Another structure of this formula, one from OQMD in space group P2_1/m, lies 3 meV per atom below the crystal, which counts as a tie, and its volume is about 10% larger.", "Another structure of this formula, a measured one (COD 9008598) in space group Fm-3m, lies 6 meV per atom above the crystal.", "No lower state came from starting with parallel or opposed spins.", "Any gap is under 0.05 eV, as the valence and conduction bands touch or nearly do. They are at most 0.04 eV apart."]}, "run_times": {"relaxation_and_ground_state": ["r²SCAN single point, 8 runs: from 1 s (2 atoms, 686 k-points, spin-polarised, light settings) to 5 s (4 atoms, 432 k-points, spin-polarised, light settings) on 4 vCPUs, summing to 17 s.", "r²SCAN relaxation, 3 runs (2 atoms): from 2 s (686 k-points, 4 steps) to 4 s (8,788 k-points, 2 steps) on 4 vCPUs (AMD EPYC), summing to 9 s.", "r²SCAN single point with band energies, 3 runs (2 atoms, 13×13×13 k-mesh): from 3 s (bands at 289 k-points) to 5 s (bands at 820 k-points) on 4 vCPUs (Intel Xeon), summing to 11 s.", "Together these used 2.5 vCPU-minutes."]}}